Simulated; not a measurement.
{"formula": "Sc6SnSb2Se3", "space_group": "C2/m", "property": "relaxed structure and formation energy", "method": {"name": "r²SCAN", "program": "dft", "known_error": "On compounds other than oxides and halides in our tests, it missed measured formation enthalpies by 0.06 eV per atom and volumes by 1.6% on average. Its competing phases and elements may have used any of our builds. Put on one zero, their energies agreed within 0.13 meV per atom in nine of ten, but about one magnetic run in fifty ended in another state."}, "notes": ["A learned potential took the relaxation's first steps, and DFT finished it. No distortion of lower symmetry was looked for, except any that an order of spins or orbitals brings, so the crystal may be unstable against one.", "The values with spin–orbit coupling rest on a further run, with no atom moved. All the others leave it out.", "The hull is built from a list of measured and predicted phases of these elements, in the same method. Most of those were relaxed by a learned potential and then loosely by DFT, which in a few left the potential's cell as it was.", "In our tests the cohesive energies of 22 transition metals missed by 0.4 eV per atom on average, and a compound carries its elements' errors in proportion.", "The states at the Fermi level are averaged over about 0.1 eV.", "A label such as Sc1 counts that element's sites, in the structure's order.", "Our list of phases has no other structure of this formula, so none was compared."], "structure": {"cell": {"a": 17.564, "b": 3.999, "c": 8.074, "beta": 104}, "sites": [["Sc", "4i", 0.1647, 0, 0.5883], ["Sc", "4i", 0.1675, 0, 0.075], ["Sc", "4i", 0.4965, 0, 0.2531], ["Sn", "2a", 0, 0, 0], ["Sb", "4i", 0.3338, 0, 0.6677], ["Se", "2c", 0, 0, 0.5], ["Se", "4i", 0.3323, 0, 0.1676]], "relaxed_in": "r²SCAN", "before_relaxation": {"source": "a calculated one from the Alexandria database", "space_group": "C2/m", "cell": {"a": 17.599, "b": 3.998, "c": 8.092, "beta": 104.24}, "sites": [["Sc", "4i", 0.1645, 0, 0.5899], ["Sc", "4i", 0.1686, 0, 0.0731], ["Sc", "4i", 0.4958, 0, 0.2556], ["Sn", "2a", 0, 0, 0], ["Sb", "4i", 0.3341, 0, 0.6684], ["Se", "2c", 0, 0, 0.5], ["Se", "4i", 0.3322, 0, 0.168]]}}, "values": {"formation_energy_eV_per_atom": -1.384, "energy_above_hull_meV_per_atom": 46, "cohesive_energy_eV_per_atom": 4.73, "band_gap_eV": 0.0, "states_at_fermi_level_per_eV_per_atom": 0.36, "unenhanced_sommerfeld_coefficient_mJ_per_K2_per_mol_of_atoms": 0.86, "density_g_per_cm3": 5.24, "volume_Å3_per_atom": 22.93, "magnetic_order": "none", "formation_energy_with_spin_orbit_eV_per_atom": -1.384, "band_gap_with_spin_orbit_eV": 0.0, "states_at_fermi_level_with_spin_orbit_per_eV_per_atom": 0.37, "dimensions_of_bonding": 3, "is_polar": false, "nearest_neighbours_Å": {"Sc–Se": 2.8, "Sc–Sn": 2.86, "Sc–Sb": 2.88}, "neighbours": {"Sc1": "3 Se (2 at 2.80 and 1 at 2.81 Å) and 3 Sb at 2.88 Å", "Sc2": "3 Se (2 at 2.80 and 1 at 2.81 Å), 1 Sn at 2.86 Å and 2 Sb at 2.89 Å", "Sc3": "3 Se (1 at 2.80 and 2 at 2.81 Å), 2 Sn at 2.87 Å and 1 Sb at 2.89 Å", "Sn": "6 Sc (2 at 2.86 and 4 at 2.87 Å) [octahedron]", "Sb": "6 Sc (3 at 2.88 and 3 at 2.89 Å) [octahedron]", "Se1 and Se2": "6 Sc at 2.80 to 2.81 Å [SeSc₆ octahedron]"}, "shortest_distances_of_other_pairs_Å": {"Sc–Sc": 3.92, "Sn–Sb": 3.99, "Sn–Sn": 4.0, "Sb–Sb": 4.0}, "lowest_mixture_of_other_formulas": [{"formula": "Sc5Se6", "space_group": "C2/m", "share_of_atoms": 0.306, "formation_energy_eV_per_atom": -1.941, "structure_is_from": "Alexandria"}, {"formula": "Sc5Sn3Se", "space_group": "P6_3/mcm", "share_of_atoms": 0.25, "formation_energy_eV_per_atom": -1.023, "structure_is_by_analogy": true}, {"formula": "ScSb", "space_group": "Fm-3m", "share_of_atoms": 0.222, "formation_energy_eV_per_atom": -1.121, "structure_is_from": "the Materials Project"}, {"formula": "Sc2SbSe", "space_group": "Pnma", "share_of_atoms": 0.222, "formation_energy_eV_per_atom": -1.494, "structure_is_by_analogy": true}], "energy_above_that_mixture_meV_per_atom": 46}, "notes_on_the_results": {"notes": ["Through its 3 Se, each Sc shares edges with 3 Sc, and corners with 9 Sc (Sc–Se–Sc 90 to 180°). That count leaves out Sn and Sb.", "The formation energy is relative to hcp Sc (ferromagnetic in r²SCAN, unlike the real metal; the moments lower that metal by about 40 meV per Sc atom), grey Sn, rhombohedral Sb and trigonal Se.", "No lower state came from starting with parallel spins."]}, "run_times": {"relaxation_and_ground_state": ["The learned potential PET-MAD, first guess at the structure, which DFT may not use (12 atoms): 12 s on 4 vCPUs (AMD EPYC).", "r²SCAN single point, 2 runs (12 atoms): 15 s (36 k-points, spin-polarised) and 16 s (135 k-points, light settings) on 4 vCPUs (AMD EPYC).", "r²SCAN single point, 3 runs (12 atoms): from 14 s to 21 s (both of those: 135 k-points, spin-polarised, light settings) on 16 vCPUs, summing to 50 s.", "r²SCAN relaxation (12 atoms, 160 k-points, 5 steps): 23 s on 16 vCPUs (AMD EPYC).", "r²SCAN single point with band energies (12 atoms, 200 k-points, bands at 239 k-points): 23 s on 16 vCPUs (AMD EPYC).", "r²SCAN single point with density of states (12 atoms, 80 k-points, 640-point k-mesh for the density of states): 11 s on 16 vCPUs (AMD EPYC).", "r²SCAN+SOC single point with density of states (12 atoms, 80 k-points, 640-point k-mesh for the density of states): 48 s on 16 vCPUs (AMD EPYC).", "Together these used 44 vCPU-minutes."]}}